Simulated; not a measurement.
{"formula": "LaScNi17", "space_group": "R3m", "property": "relaxed structure and formation energy", "method": {"name": "r²SCAN", "program": "dft", "known_error": "On magnetic metals in our tests, it missed measured formation enthalpies by 0.08 eV per atom and volumes by 2% on average. Its competing phases and elements may have used any of our builds. Put on one zero, their energies agreed within 0.13 meV per atom in nine of ten, but about one magnetic run in fifty ended in another state."}, "notes": ["A learned potential took the relaxation's first steps, and DFT finished it. No distortion of lower symmetry was looked for, except any that an order of spins or orbitals brings, so the crystal may be unstable against one.", "The hull is built from a list of measured and predicted phases of these elements, in the same method. Most of those were relaxed by a learned potential and then loosely by DFT, which in a few left the potential's cell as it was.", "In our tests the cohesive energies of 22 transition metals missed by 0.4 eV per atom on average, and a compound carries its elements' errors in proportion.", "The states at the Fermi level are averaged over about 0.1 eV.", "A label such as Ni1 counts that element's sites, in the structure's order.", "The formation energy is relative to double hcp La, hcp Sc (ferromagnetic in r²SCAN, unlike the real metal; the moments lower that metal by about 40 meV per Sc atom) and ferromagnetic fcc Ni.", "Our list of phases has no other structure of this formula, so none was compared.", "r²SCAN can give a metal moments that are too large, or that the real one lacks, and can choose the wrong order."], "values": {"formation_energy_eV_per_atom": -0.123, "energy_above_hull_meV_per_atom": 38, "cohesive_energy_eV_per_atom": 4.71, "band_gap_eV": 0.0, "states_at_fermi_level_per_eV_per_atom": 1.07, "unenhanced_sommerfeld_coefficient_mJ_per_K2_per_mol_of_atoms": 2.51, "density_g_per_cm3": 8.42, "volume_Å3_per_atom": 12.26, "magnetic_order": "ferromagnetic", "kind_of_order_is_decided_in_this_method": true, "net_moment_μB_per_formula_unit": 8.86, "dimensions_of_bonding": 3, "is_polar": true, "nearest_neighbours_Å": {"Ni–Ni": 2.33, "Sc–Ni": 2.78, "La–Ni": 2.95}, "neighbours": {"La": "19 Ni at 2.95 to 3.19 Å and 1 Sc at 3.84 Å", "Sc": "19 Ni at 2.78 to 3.21 Å and 1 La at 3.84 Å", "Ni1": "13 Ni at 2.36 to 2.68 Å and 1 Sc at 2.78 Å", "Ni2": "13 Ni at 2.36 to 2.66 Å and 1 La at 2.96 Å", "Ni3": "10 Ni at 2.33 to 2.52 Å, 1 Sc at 3.10 Å and 1 La at 3.19 Å [icosahedron]", "Ni4": "9 Ni at 2.39 to 2.60 Å, 1 Sc at 2.97 Å and 2 La at 3.09 and 3.10 Å [distorted icosahedron]", "Ni5": "9 Ni at 2.35 to 2.52 Å, 1 La at 2.97 Å and 2 Sc at 2.98 and 3.21 Å", "Ni6": "10 Ni at 2.33 to 2.68 Å, 1 Sc at 2.91 Å and 1 La at 2.95 Å [distorted icosahedron]"}, "lowest_mixture_of_other_formulas": [{"formula": "Ni", "share_of_atoms": 0.421}, {"formula": "LaNi5", "space_group": "P6/mmm", "share_of_atoms": 0.316, "formation_energy_eV_per_atom": -0.235, "structure_is_from": "the Materials Project"}, {"formula": "ScNi4", "space_group": "C2/m", "share_of_atoms": 0.263, "formation_energy_eV_per_atom": -0.329, "structure_is_by_analogy": true}], "energy_above_that_mixture_meV_per_atom": 38}, "structure": {"cell": {"a": 8.222, "c": 11.939}, "sites": [["La", "3a", 0, 0, 0.001], ["Sc", "3a", 0, 0, 0.3229], ["Ni", "3a", 0, 0, 0.5561], ["Ni", "3a", 0, 0, 0.7534], ["Ni", "9b", 0.1663, 0.8337, 0.4899], ["Ni", "9b", 0.1683, 0.8317, 0.8376], ["Ni", "9b", 0.1697, 0.8303, 0.1454], ["Ni", "18c", 0.0431, 0.3735, 0.3235]], "relaxed_in": "r²SCAN", "before_relaxation": {"source": "a calculated one from the Alexandria database", "space_group": "R3m", "cell": {"a": 8.289, "c": 12.073}, "sites": [["La", "3a", 0, 0, 0], ["Sc", "3a", 0, 0, 0.3231], ["Ni", "3a", 0, 0, 0.5548], ["Ni", "3a", 0, 0, 0.7535], ["Ni", "9b", 0.1668, 0.8332, 0.49], ["Ni", "9b", 0.1688, 0.8312, 0.8376], ["Ni", "9b", 0.1696, 0.8304, 0.1446], ["Ni", "18c", 0.0411, 0.3715, 0.3234]]}}, "notes_on_the_results": {"notes": ["The relaxed crystal is itself among the listed phases, one from Alexandria."]}, "run_times": {"relaxation_and_ground_state": ["The learned potential PET-OMat, first guess at the structure, which DFT may not use (19 atoms): 13 s on 4 vCPUs (AMD EPYC).", "r²SCAN single point, 2 runs (19 atoms): 43 s (200 k-points, light settings) and 64 s (50 k-points, spin-polarised) on 4 vCPUs (Intel Xeon).", "r²SCAN single point, 13 runs (19 atoms): from 20 s (200 k-points, spin-polarised, light settings) to 79 s (500 k-points, spin-polarised) on 16 vCPUs (Intel Xeon), summing to 8.2 min.", "r²SCAN relaxation, 2 runs (19 atoms, 175 k-points, 5 steps): 38 s and 71 s (spin-polarised) on 16 vCPUs (Intel Xeon).", "r²SCAN single point with band energies (19 atoms, 500 k-points, bands at 110 k-points, spin-polarised): 2.5 min on 16 vCPUs (Intel Xeon).", "Together these used 3.5 vCPU-hours."]}}